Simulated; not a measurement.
{"material": "amorphous C₆₄Si₃₆ at 2.861 g/cm³", "nominal_atomic_percent": {"C": 64.0, "Si": 36.0}, "how_its_cells_were_made": "Learned potentials (NEPs) cooled 6 melts of about 100 atoms (starting temperature 3700 to 4300 K) at 8.7 to 38 K/ps, at the stated density. Of several coolings of each, the amorphous one of lowest energy was annealed by the learned potential PET-MAD. The amorphous ones were 3 from NEP89 and 2 from the NEP fitted to PBEsol. VASP, in r²SCAN+rVV10 without spin, then relaxed each glass's atoms at 0 K. Springs hindered gas molecules from forming while it was hot. The density is an input. So fast a quench leaves far more dangling bonds than a real film has, and the composition may really crystallise or unmix.", "remarks": ["Some of these results are doubtful; see the notes after them."], "cell": "Number 4 of 5. One cell's values scatter about the glass's.", "atoms_in_the_cell": {"C": 64, "Si": 36}, "structure": {"method": "A learned potential's quench, last relaxed in r²SCAN+rVV10 by our DFT code.", "cubic_cell_side_angstrom": 10.109, "positions_angstrom": {"C": [[3.88, 3.25, 5.1], [6.95, 5.88, 9.47], [2.67, 8.46, 4.55], [10.07, 5.02, 2.11], [4.26, 1.67, 7.67], [7.91, 2.68, 7.15], [5.27, 2.72, 10.04], [9.63, 7.65, 0.28], [0.03, 0.73, 0.58], [7.13, 10.07, 0.52], [5.07, 4.98, 0.32], [5.39, 8.31, 3.18], [7.43, 3.81, 0.52], [2.93, 5.04, 1.89], [9.95, 5.67, 7.96], [9.34, 2.86, 6.62], [2.82, 9.12, 7.94], [6.85, 2.46, 6.09], [5.93, 4.78, 9.08], [7.44, 5.3, 0.71], [2.18, 3.64, 7.4], [1.54, 8.19, 7.63], [0.74, 0.21, 9.43], [6.09, 5.26, 1.54], [7.84, 9.92, 1.9], [3.33, 6.29, 6.22], [2.57, 5.72, 3.2], [3.36, 0.72, 2.96], [8.52, 3.05, 4.21], [7.65, 6.23, 6.55], [0.5, 2.71, 9.15], [5.97, 9.86, 8.0], [3.71, 3.66, 1.86], [8.06, 7.21, 3.08], [7.63, 2.63, 8.55], [7.52, 9.56, 4.97], [4.88, 7.38, 9.36], [6.53, 3.4, 9.43], [3.33, 1.23, 0.05], [0.59, 8.89, 3.02], [5.15, 0.84, 8.52], [0.37, 6.6, 5.0], [9.21, 9.88, 6.71], [0.86, 3.04, 0.33], [5.56, 5.39, 4.32], [6.24, 7.24, 9.44], [8.75, 9.24, 5.47], [8.84, 8.04, 9.04], [4.91, 1.25, 9.98], [7.24, 2.65, 4.63], [0.72, 3.67, 4.75], [9.54, 3.25, 5.2], [8.02, 2.77, 1.25], [1.76, 1.08, 5.62], [4.72, 0.2, 5.43], [4.55, 3.66, 0.62], [5.7, 0.48, 0.95], [0.93, 1.4, 8.49], [0.75, 1.98, 1.37], [5.14, 4.74, 7.68], [6.18, 2.32, 3.59], [3.12, 8.3, 1.17], [4.64, 7.3, 6.29], [2.33, 5.72, 9.42]], "Si": [[5.92, 5.92, 6.22], [9.42, 3.19, 2.44], [3.71, 6.34, 0.39], [2.73, 1.91, 1.7], [5.47, 4.02, 2.97], [0.36, 3.91, 7.8], [4.44, 9.43, 1.98], [8.26, 6.4, 8.28], [2.51, 9.63, 9.81], [4.49, 8.55, 4.83], [7.15, 8.86, 9.21], [1.93, 10.06, 4.03], [0.23, 1.17, 6.72], [9.51, 7.96, 4.2], [7.15, 8.88, 3.26], [6.9, 1.45, 2.1], [6.22, 6.58, 3.05], [5.05, 3.09, 6.67], [10.04, 9.1, 8.13], [6.43, 0.37, 6.18], [0.99, 6.83, 8.92], [8.84, 6.34, 1.55], [2.21, 7.74, 2.85], [0.85, 5.24, 3.75], [2.16, 2.94, 5.66], [1.87, 7.4, 5.89], [3.25, 0.41, 6.62], [4.52, 8.36, 7.88], [9.66, 9.31, 1.52], [4.48, 1.62, 4.19], [3.73, 5.2, 4.64], [9.33, 5.96, 6.22], [8.45, 1.55, 9.96], [2.71, 2.21, 8.58], [3.23, 5.14, 7.75], [1.42, 4.76, 0.81]]}}, "density": {"method": "It's an input.", "g_per_cm3": 2.86}, "pressure": {"method": "The static pressure at that density, in r²SCAN+rVV10 by our DFT code.", "known_error": "It was within 1.5 GPa of VASP's in 19 films. It depends on the quench, and isn't a prediction of a deposited film's stress.", "gpa": -6.2}, "thermal_conductivity": {"method": "Calculated by the harmonic theory of Allen and Feldman, in r²SCAN+rVV10 without spin, by our plane-wave PAW DFT code. That relaxed the cell's atoms again at its volume, to 0.003 eV/Å, and found its force constants by perturbation theory, at 500 eV and the k-point (¼, ¼, ¼). They were interpolated to 4×4×4 wavevectors, with the long-ranged forces of the Born charges. A mode's diffusivity sums its couplings to the others by the heat flux, and we gave that sum's delta function a Gaussian's standard deviation of 2 meV, which is four spacings of the lower half of the modes. The modes have Bose–Einstein statistics, and the structure is frozen at every temperature. Anharmonicity, the long free paths of sound waves, any electrons' heat and a film's interfaces are left out.", "known_error": "It failed its check, and can read far too low. For 17 films of silicon nitride, silicon and carbon at room temperature, it gave a median 0.7 of the measured value, and 0.4 to 1.0 for eight in ten. It told them apart no better than one constant does. Hydrogenated silicon came out at a third of the measured value, and a bulk diamond-like carbon at under a tenth. Three carbon films read 0.8 to 1.5 at room temperature, and 0.4 to 0.9 at 100 K.", "cautions": ["Some of these results are doubtful; see the notes after them."], "at_300_k_w_per_m_k": 1.48, "along_x_y_and_z_at_300_k_w_per_m_k": [1.48, 1.43, 1.54], "by_temperature_w_per_m_k": {"100 K": 0.552, "150 K": 0.906, "200 K": 1.17, "250 K": 1.35, "300 K": 1.48, "400 K": 1.64, "500 K": 1.73, "600 K": 1.79}, "notes_on_the_results": {"cautions": ["In this cell, halving or doubling the Gaussian changes the value at 300 K by 16%.", "In this cell, halving or doubling the Gaussian changes the value at 100 K by 35%."]}}, "dielectric_response": {"method": "Perturbation theory in r²SCAN+rVV10 by our DFT code, on a shifted 2×2×2 mesh, with the ions' part from the harmonic modes at Γ. One soft mode can dominate that part in a cell.", "known_error": "These weren't checked against measurements, and defect levels in a quenched cell's gap can inflate them. In 16 cells the electronic constant was a median 7% above that of a method in VASP, and the static one 11%.", "electronic_dielectric_constant": 9.58, "static_dielectric_constant": 13.8, "mean_born_charges_e": {"C": -1.59, "Si": 2.82}}, "notes_on_the_results": {"remarks": ["1 of the 6 melts ended with crystallites or stacked layers, and is left out."]}, "run_times": ["r²SCAN+rVV10 relaxation, perturbation theory with a field and Allen–Feldman sums in our DFT code (100 atoms): 524 s on 16 vCPUs (AMD EPYC)."]}